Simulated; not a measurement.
{"formula": "Ac2CrO6", "space_group": "C2/c", "property": "refractive index and optical absorption", "method": {"name": "r²SCAN by independent particles, moved to HSE06's gap, without excitons, local fields, phonons or spin–orbit coupling", "program": "dft", "known_error": "In our tests on 54 crystals with direct gaps over 1.2 eV, it missed the refractive index measured below the gap by 3% on average, while Abbe numbers were about a quarter too high, and absorption near the edge was often only half the measured."}, "notes": ["The chromate ion also absorbs light below this gap, by an excitation within the ion, so the gap is no edge of absorption. The onsets and the Abbe number are then too high, and the index too low.", "The onsets share the error of HSE06's gap. We have no test on chromates, and in our tests on 35 oxides of other early transition metals with wide gaps, HSE06 lay 1.0 eV above the measured edge of absorption on average.", "Coordinates of k are in the reciprocal axes of the conventional cell.", "The remaining notes are on the crystal's structure and ground state.", "The gap in r²SCAN is typically 20 to 30% too narrow, by our tests."], "values": {"refractive_index_at_long_wavelengths": 2.14, "electronic_permittivity": 4.56, "refractive_index_at_589_nm": 2.23, "refractive_index_at_589_nm_by_polarisation": {"along c": 2.21, "along b": 2.23, "perpendicular to the bc plane": 2.26}, "birefringence_at_long_wavelengths": 0.036, "birefringence_at_589_nm": 0.051, "abbe_number": 14, "onset_of_direct_absorption_at_1_per_μm_eV": 3.16, "onset_above_band_gap_eV": 0.09, "onset_of_direct_absorption_at_10_per_μm_eV": 3.35, "direct_absorption_at_589_nm_per_μm": 0, "efficiency_of_an_ideal_solar_cell_0.5_μm_thick_by_direct_absorption_percent": 3.0}, "structure": {"cell": {"a": 15.044, "b": 4.475, "c": 8.673, "beta": 106.89}, "sites": [["Cr", "4e", 0, 0.0433, 0.25], ["Ac", "8f", 0.167, 0.4921, 0.0836], ["O", "8f", 0.0016, 0.2606, 0.4038], ["O", "8f", 0.094, 0.1619, 0.7946], ["O", "8f", 0.245, 0.0162, 0.6223]], "relaxed_in": "r²SCAN", "starting_structure": "a guess, made by putting other elements into another crystal's structure, and relaxing or resizing it with learned potentials"}, "ground_state": {"method": "r²SCAN", "program": "dft", "energy_above_hull_meV_per_atom": 0, "magnetic_order": "none"}, "notes_on_the_results": {"notes": ["Every transition is moved up by 1.08 eV, which makes the least direct gap 3.15 eV, as in HSE06. The band gap in HSE06 is 3.07 eV, and without phonons nothing is absorbed between the two.", "The transition across r²SCAN's least direct gap, at a point near k = (0.47, 0.27, −0.26), is weak: its Kane energy 2|p|²/m is 0.02 eV, as a mean over polarisations. No transition at that point up to 3.0 eV higher has a mean Kane energy of 1 eV.", "The polarisations' onsets lie close together: their spread, from where one reaches 1 per μm to where all do, is 0.03 eV.", "Up to 10 eV, the mean ε₂, smoothed by 0.1 eV, has 5 peaks, of which the lowest in energy and the most prominent are 2.7 at 4.0 eV, 4.4 at 5.2 eV, 4.9 at 8.2 eV and 5.1 at 9.6 eV.", "Sunlight (AM1.5G) offers 1.5 mA/cm² above the band gap of 3.07 eV, of which a film 500 nm thick on a mirror, with no reflection at its front, absorbs 1.2 by direct transitions. With only the radiative loss of a perfect absorber with that gap, a film's efficiency would be 3.0%."]}, "run_times": {"this_property": ["HSE06 single point with band energies (18 atoms, 36 k-points, bands at 7 k-points): 30 s on 32 vCPUs (Intel Xeon).", "r²SCAN single point with independent-particle optics, 2 runs (18 atoms, 80 k-points): 96 s (1 k-point for the optics, 85 empty bands) and 26 min (117 empty bands, k·p interpolation between the k-points) on 4 vCPUs (Intel Xeon).", "Together these used 2.1 vCPU-hours."]}}